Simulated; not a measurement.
{"formula": "Cs2RbCoH6", "space_group": "Fm-3m", "property": "elastic stiffness", "method": {"name": "r²SCAN, from the stresses under strains of about 1% with the atoms relaxed, at 0 K", "program": "dft", "known_error": "In our tests of r²SCAN on semiconductors and insulators without moments, the bulk modulus was typically 6% from the measured one (167 crystals), and the shear modulus 4%, mostly too high (57)."}, "notes": ["The constants are the independent ones, in Voigt's notation.", "The first three moduli are a polycrystal's, as Hill's means of Reuss's and Voigt's bounds, and they give the sound speeds and the Debye temperature. The hydrostatic bulk modulus is a single crystal's, in the limit of zero pressure. The minimum conductivity is Cahill's estimate of what vibrations alone would carry in the same solid fully disordered, at high temperature, and isn't the crystal's.", "An elastically stable crystal can still have unstable vibrations.", "The remaining notes are on the crystal's structure and ground state.", "The gap in r²SCAN is typically 20 to 30% too narrow, by our tests."], "values": {"bulk_modulus_GPa": 24.1, "shear_modulus_GPa": 14.4, "young_modulus_GPa": 36.0, "poisson_ratio": 0.25, "elastically_stable": true, "elastic_constants_GPa": {"C11": 41.2, "C12": 15.5, "C44": 15.5}, "density_g_per_cm3": 4.1, "hydrostatic_bulk_modulus_GPa": 24.1, "bulk_modulus_bounds_GPa": [24.1, 24.1], "shear_modulus_bounds_GPa": [14.3, 14.4], "universal_anisotropy_index": 0.05, "bulk_over_shear_modulus": 1.67, "young_moduli_along_x_y_z_GPa": [32.7, 32.7, 32.7], "linear_compressibilities_along_x_y_z_per_TPa": [13.9, 13.9, 13.9], "longitudinal_sound_speed_km_per_s": 3.25, "transverse_sound_speed_km_per_s": 1.87, "mean_sound_speed_km_per_s": 2.08, "debye_temperature_K": 241, "minimum_lattice_thermal_conductivity_W_per_m_K": 0.59}, "structure": {"cell": {"a": 8.766}, "sites": [["Cs", "8c", 0.25, 0.25, 0.25], ["Rb", "4a", 0, 0, 0], ["Co", "4b", 0.5, 0.5, 0.5], ["H", "24e", 0.321, 0, 0]], "relaxed_in": "r²SCAN", "starting_structure": "a calculated one from the Alexandria database"}, "ground_state": {"method": "r²SCAN", "program": "dft", "energy_above_hull_meV_per_atom": 0, "magnetic_order": "none"}, "run_times": {"this_property": ["r²SCAN relaxation in a fixed cell for the elastic constants, 2 runs (10 atoms, 5×5×5 k-mesh, 4 steps): 22 s each on 4 vCPUs (Intel Xeon)."]}}